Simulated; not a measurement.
{"formula": "Cd3ZnTe4", "space_group": "I-42m", "property": "surface energy and band edges", "of": {"face": "(1 0 2)", "termination": "Te, with Cd3ZnTe2 at 0.10 Å beneath it as cut"}, "method": {"name": "r²SCAN+rVV10 on a slab, with HSE06 for the band edges that are marked so", "program": "dft", "known_error": "In our tests on ten faces, ionisation energies were on average 0.4 eV off in HSE06 and 0.8 in r²SCAN, and up to 1.1 and 1.7 too low (MgO), and seven faces' affinities 0.3 and 0.4 eV off on average, and up to 0.9 and 1.2; the surface energy is untested."}, "notes": ["The cut breaks 5.2 Cd–Te (2.81 to 2.83 Å) and 1.7 Zn–Te (2.64 Å) bonds per nm², for the two new faces together.", "The slab is bare and stoichiometric. A learned potential (PET-OMat) chose its cut and starting positions, from which r²SCAN+rVV10 relaxed it, with its middle held. A reconstruction may have been missed.", "The remaining notes are on the crystal's structure and ground state.", "The gap in r²SCAN+rVV10 is typically 20 to 30% too narrow, by our tests.", "With spin–orbit coupling a gap in r²SCAN+rVV10 is usually too narrow, so it needn't be nearer the real one than the gap without."], "structure": {"cell": {"a": 6.409, "c": 12.79}, "sites": [["Cd", "2a", 0, 0, 0], ["Cd", "4d", 0, 0.5, 0.25], ["Zn", "2b", 0, 0, 0.5], ["Te", "8i", 0.2377, 0.2377, 0.3803]], "relaxed_in": "r²SCAN+rVV10", "starting_structure": "a calculated one from the Alexandria database", "slab": {"atoms": 64, "thickness_A": 18.1, "surface_cell": {"a": 6.41, "b": 18.11, "gamma": 90.0}}}, "values": {"surface_energy_J_per_m2": 0.39, "ionisation_energy_eV": 5.49, "electron_affinity_eV": 4.19, "ionisation_energy_hse06_eV": 5.72, "electron_affinity_hse06_eV": 4.01, "gap_at_face_eV": 1.3, "tensile_surface_stress_averaged_over_directions_N_per_m": 0.3, "outer_atoms_move_out_from_slab_middle_A": {"Te": 0.22}}, "ground_state": {"method": "r²SCAN+rVV10", "program": "dft", "energy_above_hull_meV_per_atom": 4, "magnetic_order": "none"}, "notes_on_the_results": {"notes": ["The values leave out spin–orbit coupling, which takes the crystal's gap from 1.30 to 1.03 eV, and can move both band edges."]}, "run_times": {"this_property": ["The learned potential PET-OMat, first guess at the structure, which DFT may not use (8 atoms): 7 s on 4 vCPUs (AMD EPYC).", "The learned potential PET-OMat, screening and relaxations of candidate slabs, 3 runs (at most 128 atoms): from 32 s (1 face) to 3.1 min (13 faces) on 16 vCPUs (Intel Xeon), summing to 4.3 min.", "r²SCAN+rVV10 single point, 4 runs (cell with vacuum): from 17 s (24 atoms, 16 k-points) to 1.7 min (64 atoms, 8 k-points) on 16 vCPUs (AMD EPYC), summing to 3.0 min.", "r²SCAN+rVV10 single point, 9 runs: from 13 s (8 atoms, 54 k-points) to 2.7 min (24 atoms, 9 k-points, cell with vacuum) on 4 vCPUs, summing to 7.7 min.", "r²SCAN+rVV10 relaxation in a fixed cell, 2 runs (9 k-points, cell with vacuum): 55 s (16 atoms, 6 steps) and 2.8 min (24 atoms, 4 steps) on 4 vCPUs (Intel Xeon).", "r²SCAN+rVV10 relaxation in a fixed cell, 3 runs (cell with vacuum, 5 steps): from 32 s (24 atoms, 9 k-points) to 70 s (64 atoms, 3 k-points) on 16 vCPUs (AMD EPYC), summing to 2.5 min.", "r²SCAN+rVV10 relaxation in a fixed cell (40 atoms, 3 k-points, cell with vacuum, 4 steps): 5 s on one H100 GPU.", "r²SCAN+rVV10 single point with band energies, 3 runs (cell with vacuum): from 35 s (24 atoms, 16 k-points, bands at 16 k-points) to 3.0 min (64 atoms, 8 k-points, bands at 10 k-points) on 16 vCPUs (AMD EPYC), summing to 4.3 min.", "r²SCAN+rVV10 single point with band energies, 2 runs (8 atoms, bands at 1 k-point): 10 s (32 k-points) and 12 s (75 k-points) on 4 vCPUs (AMD EPYC).", "HSE06 single point (8 atoms, 75 k-points): 16 s on 16 vCPUs (AMD EPYC).", "HSE06 single point, 2 runs (4 k-points, cell with vacuum): 3.3 min (16 atoms) and 8.0 min (24 atoms) on 16 vCPUs (AMD EPYC).", "HSE06 single point (40 atoms, 2 k-points, cell with vacuum): 10 min on 32 vCPUs (AMD EPYC).", "Together these used 13 vCPU-hours and 5 s of an H100.", "These runs were for 3 cuts of its faces together."]}}